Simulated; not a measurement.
{"material": "Fm-3m MgO(100) on Fm-3m Rh(100)", "what": "A dielectric film's permittivity, and the inverse capacitance of its ideal interface, calculated in r²SCAN+rVV10", "check_against_measurements": "The interface capacitance from this method failed its check against measurements, so it is only an ideal, abrupt interface's and shouldn't be taken for a real device's. On six measured capacitors it did worse than guessing, being about 60 m²/F too low for two of amorphous Al₂O₃, for which sapphire stood in, and from 7 too low to 9 too high for the others. The permittivities were far better than guessing, but also missed the bars that were set beforehand: the static one through a few crystals with soft modes, and the electronic one narrowly.", "cell": {"method": "Both lattices are from r²SCAN+rVV10 in VASP, and the electrode is strained to fit the film. This is the pair's smallest fit, whose faces needn't be those that would grow. The learned potential PET-MAD, with D3's dispersion, relaxed 32 placings and chose the endings and how the two lie. r²SCAN+rVV10 in our DFT code then relaxed the stack to 0.01 eV/Å, within any symmetry that it nearly had, and with the electrode's last 3 Å held where that potential left it. The DFT runs have no spin. It wasn't searched for unstable modes, and nothing tests whether the two would react.", "film": {"bulk_lattice_lengths_A": [4.185, 4.185, 4.185], "atoms": 88, "thickness_between_outer_atoms_A": 21.2, "plane_at_the_interface_before_relaxing": "4 Mg and 4 O"}, "electrode": {"bulk_lattice_lengths_A": [3.795, 3.795, 3.795], "atoms": 30, "thickness_between_outer_atoms_A": 9.7, "plane_at_the_interface_before_relaxing": "5 Rh", "strain_in_the_plane": "−1.4% and −1.4%"}, "shortest_distance_across": "2.28 Å, from the electrode's Rh to the film's O"}, "definitions": "The permittivity is along the film's normal. For a film of thickness t, 1/C per area is t/(ε ε₀) plus this one interface's inverse capacitance, and a capacitor's other interface adds its own. t counts from where the film would begin if all its atoms had the density of its middle, and each Å by which that plane is moved into the film adds 11.29/ε m²/F. A negative value only means that the film acts thinner than t. The added oxide thickness is the same quantity in Å of SiO₂. The electrode's imperfect screening is included. A small part of that, the Fermi level's rise within its bands, was worked out from its levels outside the program. Here t counts from 1.37 Å above the electrode's highest atom. Our DFT code's own output counts t from the input's dielectric_boundary, midway between the two sides, and lacks that small part, so it prints another value.", "with_relaxed_ions": {"method": "r²SCAN+rVV10, on 5×5 k-points with 0.15 eV of Gaussian smearing. A charged sheet over the film draws in 3×10¹² electrons per cm², and the values come from a straight line through the potential's change in the film. The ions relax in its field, at 0 K, with the film free along its normal and in shear but clamped in its plane. Constant forces cancel those that the first relaxation left.", "program": "Our DFT code (PAW, 500 eV)", "known_error": "The permittivity was a median of 4% from measurements at room temperature, on 39 crystals, but four of the five measured above 30 came out 18 to 110% too high. The inverse capacitance failed its check, and in trials on about 40 stacks a thicker film, a tighter relaxation or an electrode's finer k-mesh moved it by up to 0.8 m²/F, but for one that then fell into another structure.", "errors_from_the_lines_bend_and_any_leak_alone": {"permittivity": 0.004, "inverse_capacitance_m2_per_F": 0.006}, "static_permittivity": 9.81, "inverse_interface_capacitance_m2_per_F": -1.3, "added_oxide_thickness_A": -0.5}, "with_frozen_ions": {"method": "r²SCAN+rVV10, on 5×5 k-points with 0.15 eV of Gaussian smearing. A charged sheet over the film draws in 3×10¹² electrons per cm², and the values come from a straight line through the potential's change in the film. The ions are frozen.", "program": "Our DFT code (PAW, 500 eV)", "known_error": "The permittivity was 5% too high on average, against 36 measured crystals. This inverse capacitance wasn't compared with measurements. A k-mesh twice as fine moved it by up to 0.3 m²/F on ten electrodes. VASP repeated it within 0.5 on five of the six stacks that had a value in both codes.", "errors_from_the_lines_bend_and_any_leak_alone": {"permittivity": 0.003, "inverse_capacitance_m2_per_F": 0.04}, "electronic_permittivity": 3.02, "inverse_interface_capacitance_m2_per_F": -1.7, "added_oxide_thickness_A": -0.6}, "bulk_crystal": {"method": "The dielectric response of the film's bulk crystal in r²SCAN+rVV10, along the film's normal, at 0 K and in a fixed cell", "program": "our DFT code", "known_error": "Against measurements, the electronic value was 5% too high on average (41 crystals). The static one was a median of 5% off (43), but up to 60% too high where a mode is soft, and over three times too high in rutile.", "pressure_at_this_lattice_GPa": 1.3, "static_permittivity": 9.38, "electronic_permittivity": 3.01}, "structure": {"about": "As relaxed above. The first 88 atoms are the film's.", "cell_in_the_plane_A": [[5.918, 0.0], [0.0, 5.918]], "symbols": "Mg O Mg O Mg O Mg O Mg O Mg O Mg O Mg O Mg O Mg O Mg O Mg O Mg O Mg O Mg O Mg O Mg O Mg O Mg O Mg O Mg O Mg O Mg O Mg O Mg O Mg O Mg O Mg O Mg O Mg O Mg O Mg O Mg O Mg O Mg O Mg O Mg O Mg O Mg O Mg O Mg O Mg O Mg O Mg O Rh Rh Rh Rh Rh Rh Rh Rh Rh Rh Rh Rh Rh Rh Rh Rh Rh Rh Rh Rh Rh Rh Rh Rh Rh Rh Rh Rh Rh Rh", "positions_A": "5.92 5.93 39.06; 1.48 1.49 39.10; 1.48 1.49 36.98; 2.96 5.93 36.98; 5.92 5.93 34.88; 1.48 1.49 34.88; 1.48 1.49 32.78; 0.00 0.01 32.78; 2.96 2.97 30.68; 1.48 1.49 30.68; 1.48 1.49 28.58; 0.00 2.97 28.58; 0.00 0.01 26.48; 1.48 1.49 26.48; 1.48 1.49 24.38; 2.96 0.01 24.37; 0.00 0.01 22.27; 1.48 1.49 22.28; 1.48 1.49 20.18; 0.01 0.02 20.17; 0.00 5.89 18.05; 1.48 1.49 17.94; 5.92 2.97 39.06; 1.48 4.45 39.10; 1.48 4.45 36.98; 2.96 2.97 36.98; 5.92 2.97 34.88; 1.48 4.45 34.88; 1.48 4.45 32.78; 0.00 2.97 32.78; 2.96 5.93 30.68; 1.48 4.45 30.68; 1.48 4.45 28.58; 0.00 5.93 28.58; 0.00 2.97 26.48; 1.48 4.45 26.48; 1.48 4.45 24.37; 2.96 2.97 24.37; 0.00 2.96 22.27; 1.48 4.45 22.27; 1.48 4.45 20.17; 0.01 2.95 20.17; 5.88 2.96 18.05; 1.48 4.45 18.08; 2.96 5.93 39.06; 4.44 1.49 39.10; 4.44 1.49 36.98; 5.92 5.93 36.98; 2.96 5.93 34.88; 4.44 1.49 34.88; 4.44 1.49 32.78; 2.96 0.01 32.78; 5.92 2.97 30.68; 4.44 1.49 30.68; 4.44 1.49 28.58; 2.96 2.97 28.58; 2.96 0.01 26.48; 4.44 1.49 26.48; 4.44 1.49 24.37; 5.92 0.01 24.37; 2.96 0.01 22.27; 4.44 1.49 22.27; 4.44 1.49 20.17; 2.95 0.02 20.17; 2.99 0.01 18.05; 4.44 1.49 18.08; 2.96 2.97 39.06; 4.44 4.45 39.10; 4.44 4.45 36.98; 5.92 2.97 36.98; 2.96 2.97 34.88; 4.44 4.45 34.88; 4.44 4.45 32.78; 2.96 2.97 32.78; 5.92 5.93 30.68; 4.44 4.45 30.68; 4.44 4.45 28.58; 2.96 5.93 28.58; 2.96 2.97 26.48; 4.44 4.45 26.48; 4.44 4.45 24.37; 5.92 2.97 24.37; 2.96 2.97 22.27; 4.44 4.45 22.27; 4.44 4.45 20.18; 2.94 2.96 20.17; 2.96 3.00 18.05; 4.44 4.45 18.15; 5.62 2.08 6.00; 0.29 3.85 7.84; 5.62 2.09 9.76; 0.30 3.86 11.69; 5.65 2.07 13.59; 0.29 3.86 15.41; 0.89 5.63 6.00; 1.48 1.49 7.84; 0.88 5.63 9.76; 1.48 1.49 11.68; 0.89 5.66 13.59; 1.48 1.49 15.66; 3.25 0.90 6.00; 3.84 2.67 7.84; 3.25 0.89 9.76; 3.85 2.67 11.69; 3.23 0.90 13.59; 3.85 2.67 15.41; 4.44 4.45 6.00; 5.03 0.30 7.84; 4.44 4.45 9.75; 5.03 0.30 11.69; 4.44 4.45 13.60; 5.02 0.30 15.41; 2.07 3.26 6.00; 2.66 5.04 7.84; 2.08 3.26 9.76; 2.66 5.04 11.69; 2.06 3.24 13.59; 2.67 5.03 15.41"}, "run_times": ["structure search with the learned potential PET-MAD and D3 (118 atoms): 160 s on 16 vCPUs (AMD EPYC).", "r²SCAN+rVV10 relaxation of the stack in our DFT code (118 atoms): 156 s on 16 vCPUs (AMD EPYC).", "r²SCAN+rVV10 gating of the stack with frozen ions in our DFT code (118 atoms): 327 s on 16 vCPUs (AMD EPYC).", "r²SCAN+rVV10 gating of the stack with relaxed ions in our DFT code (118 atoms): 1,112 s on 16 vCPUs (AMD EPYC).", "r²SCAN+rVV10 dielectric response of the bulk crystal in our DFT code (2 atoms): 12 s on 16 vCPUs (AMD EPYC)."]}